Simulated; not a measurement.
{"formula": "Tc", "space_group": "P6_3/mmc", "property": "the elastic constants, and the bulk, shear and Young's moduli", "method": {"name": "small strains, starting from the crystal as relaxed in SCAN", "program": "VASP 6.6.1", "run_in": "SCAN", "as_run": ["VASP strained the relaxed crystal, in SCAN."], "in_general": "The cell is strained slightly along each independent direction, its atoms are relaxed, and the elastic constants are read from the stresses, in the ground state's own method and magnetic order. The moduli are Hill's means for a dense polycrystal at 0 K. They say how a perfect crystal gives at first, and nothing of when it yields or breaks. Our DFT code, VASP or ABINIT gives the forces and stresses, and our own scripts fit the constants to them. Outside our DFT code they also relax the atoms, and they correct VASP's stress for its cutoff."}, "notes": ["VASP strained the relaxed crystal, in SCAN."], "values": {"bulk_modulus_in_GPa": 332, "shear_modulus_in_GPa": 131, "Young's_modulus_in_GPa": 347}, "structure": {"cell": {"a": 2.727, "c": 4.373}, "sites": [["Tc", "2c", "1/3", "2/3", 0.25]], "relaxed_in": "SCAN", "starting_structure": "a measured one from the Crystallography Open Database"}, "notes_on_the_results": {"notes": ["Elastic constants in GPa (atoms relaxed under strains of about 2%, x along a and y in the plane of a and b): C₁₁ = 529, C₁₂ = 261, C₁₃ = 204, C₃₃ = 587, C₄₄ = 105.", "A polycrystal, by Hill's mean: bulk modulus 332 GPa, shear modulus 131 GPa, Young's modulus 347 GPa, Poisson's ratio 0.33."]}, "run_times": {"this_calculation": ["The learned potential PET-OMat, finite-difference Hessian to precondition DFT's relaxation, 4 runs (2 atoms): 1 to 8 s each on 4 vCPUs (AMD EPYC), summing to 18 s.", "VASP, SCAN relaxation in a fixed cell for the elastic constants, 2 runs (2 atoms, 17,100 k-points, 1 step): 69 to 71 s each on 16 vCPUs (Intel Xeon).", "VASP, SCAN relaxation in a fixed cell for the elastic constants, 2 runs (2 atoms, 17,100 k-points, 10 steps): 39 to 43 min each on 32 vCPUs.", "Together these used 45 vCPU-hours."]}}